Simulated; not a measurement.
{"series": "Ions by the loss of Cp from MoCpX, in the gas", "what_changes": "the ligand X", "about": "These values are gathered from the members' own records, and the series may have further members that aren't given here. A pair of members is compared in the methods that have both. The methods disagree on it if two put it in opposite orders, each by more than any stated margin, and it's otherwise too close to tell if one is within that margin. Signs are counted likewise. A percentage is null where the mean size is within the margin. Agreement between methods doesn't show that they're right.", "quantities": [{"quantity": "the threshold at 0 K of dissociative attachment, with the electron on what is lost, in eV", "methods_and_checks": ["A threshold is the least energy that an electron has to bring for the parts at rest, with no barrier or resonance calculated, and a negative one means that the step gives out energy. Single points in PySCF, in a triple-zeta basis with diffuse functions (quadruple zeta for CCSD(T)), on ωB97X-D3(BJ) structures, with a shared spin–orbit shift and, unless the value is vertical, zero-point energy. A member may never have been made. Each ion has the lowest form that any start reached. Other isomers weren't searched for, and may lie lower. Thresholds of attachment aren't checked against measurements."], "members": [{"member": "e⁻ + MoCp2 → MoCp + Cp⁻ (X = Cp)", "ωB97M-V": 3.65, "PBE0-D3(BJ)": 3.58, "r²SCAN-D4": 3.45, "B2GP-PLYP-D3(BJ)": 3.86}, {"member": "e⁻ + MoCp(allyl) → Mo(allyl) + Cp⁻ (X = allyl, allyl)", "note": "The methods disagree on the spin of MoCp(allyl): the singlet is lower in B2GP-PLYP-D3(BJ), by up to 0.10 eV. The relaxed MoCp(allyl) is taken as the triplet in every method.", "ωB97M-V": 2.58, "PBE0-D3(BJ)": 2.37, "r²SCAN-D4": 2.25, "B2GP-PLYP-D3(BJ)": 2.55}, {"member": "e⁻ + MoCpH → MoH + Cp⁻ (X = H)", "note": "The quintet of MoCpH lies too close to its triplet to be sure of its spin.", "ωB97M-V": 1.35, "PBE0-D3(BJ)": 1.21, "r²SCAN-D4": 1.09, "B2GP-PLYP-D3(BJ)": 1.51, "CCSD(T)": 1.43}, {"member": "e⁻ + MoCpMe → MoMe + Cp⁻ (X = Me)", "ωB97M-V": 1.55, "PBE0-D3(BJ)": 1.41, "r²SCAN-D4": 1.29, "B2GP-PLYP-D3(BJ)": 1.7, "CCSD(T)": 1.66}, {"member": "e⁻ + MoCpF → MoF + Cp⁻ (X = F)", "ωB97M-V": 2.23, "PBE0-D3(BJ)": 2.18, "r²SCAN-D4": 2.06, "B2GP-PLYP-D3(BJ)": 2.44, "CCSD(T)": 2.36}, {"member": "e⁻ + MoCpCl → MoCl + Cp⁻ (X = Cl)", "ωB97M-V": 2.05, "PBE0-D3(BJ)": 2.0, "r²SCAN-D4": 1.91, "B2GP-PLYP-D3(BJ)": 2.29, "CCSD(T)": 2.22}, {"member": "e⁻ + MoCpBr → MoBr + Cp⁻ (X = Br)", "ωB97M-V": 2.0, "PBE0-D3(BJ)": 1.95, "r²SCAN-D4": 1.86, "B2GP-PLYP-D3(BJ)": 2.24, "CCSD(T)": 2.18}, {"member": "e⁻ + MoCp(NH2) → Mo(NH2) + Cp⁻ (X = NH2, amido)", "note": "Mo(NH2) keeps 1 imaginary mode, of up to 197i cm⁻¹, which pushing the atoms that way didn't remove.", "ωB97M-V": 2.08, "PBE0-D3(BJ)": 2.01, "r²SCAN-D4": 1.89, "B2GP-PLYP-D3(BJ)": 2.3, "CCSD(T)": 2.23}, {"member": "e⁻ + MoCp(OH) → Mo(OH) + Cp⁻ (X = OH, hydroxo)", "ωB97M-V": 2.32, "PBE0-D3(BJ)": 2.23, "r²SCAN-D4": 2.09, "B2GP-PLYP-D3(BJ)": 2.52, "CCSD(T)": 2.44}, {"member": "e⁻ + MoCp(OMe) → Mo(OMe) + Cp⁻ (X = OMe, methoxo)", "ωB97M-V": 2.42, "PBE0-D3(BJ)": 2.33, "r²SCAN-D4": 2.18, "B2GP-PLYP-D3(BJ)": 2.64, "CCSD(T)": 2.57}], "agreement": {"margin": 0.05, "all methods": {"on_each_member's_sign": {"agree": 10, "disagree": 0}, "on_each_pair's_order": {"agree": 39, "disagree": 1, "too_close_to_tell": 5}}, "PBE0-D3(BJ) against ωB97M-V": {"on_each_member's_sign": {"agree": 10, "disagree": 0}, "on_each_pair's_order": {"agree": 41, "disagree": 0, "too_close_to_tell": 4}, "mean_difference": -0.096, "mean_absolute_difference_as_percent_of_the_mean_size": 4.3, "mean_absolute_difference_in_changes_between_members_as_percent_of_their_mean_size": 8.4}, "r²SCAN-D4 against ωB97M-V": {"on_each_member's_sign": {"agree": 10, "disagree": 0}, "on_each_pair's_order": {"agree": 41, "disagree": 0, "too_close_to_tell": 4}, "mean_difference": -0.216, "mean_absolute_difference_as_percent_of_the_mean_size": 9.7, "mean_absolute_difference_in_changes_between_members_as_percent_of_their_mean_size": 10.3}, "B2GP-PLYP-D3(BJ) against ωB97M-V": {"on_each_member's_sign": {"agree": 10, "disagree": 0}, "on_each_pair's_order": {"agree": 41, "disagree": 1, "too_close_to_tell": 3}, "mean_difference": 0.182, "mean_absolute_difference_as_percent_of_the_mean_size": 8.5, "mean_absolute_difference_in_changes_between_members_as_percent_of_their_mean_size": 11.0}, "CCSD(T) against ωB97M-V": {"on_each_member's_sign": {"agree": 8, "disagree": 0}, "on_each_pair's_order": {"agree": 25, "disagree": 0, "too_close_to_tell": 3}, "mean_difference": 0.136, "mean_absolute_difference_as_percent_of_the_mean_size": 6.8, "mean_absolute_difference_in_changes_between_members_as_percent_of_their_mean_size": 9.2}}}, {"quantity": "the threshold at 0 K of dissociative ionisation, in eV", "methods_and_checks": ["A threshold is the least energy that an electron has to bring for the parts at rest, with no barrier or resonance calculated, and a negative one means that the step gives out energy. Single points in PySCF, in a triple-zeta basis with diffuse functions (quadruple zeta for CCSD(T)), on ωB97X-D3(BJ) structures, with a shared spin–orbit shift and, unless the value is vertical, zero-point energy. A member may never have been made. Each ion has the lowest form that any start reached. Other isomers weren't searched for, and may lie lower. The check that follows covers only the members that are marked as within it. On 16 measured thresholds of dissociative ionisation (of halomethanes, three hydrides and three carbonyls), ωB97M-V is off by a mean of 0.25 eV (2.1%), which passes the limit of 3% that was set beforehand, as do its trends."], "members": [{"member": "e⁻ + MoCp2 → MoCp⁺ + Cp + 2 e⁻ (X = Cp)", "ωB97M-V": 11.18, "PBE0-D3(BJ)": 11.1, "r²SCAN-D4": 11.06, "B2GP-PLYP-D3(BJ)": 11.33}, {"member": "e⁻ + MoCp(allyl) → Mo(allyl)⁺ + Cp + 2 e⁻ (X = allyl, allyl)", "note": "The methods disagree on the spin of MoCp(allyl): the singlet is lower in B2GP-PLYP-D3(BJ), by up to 0.10 eV. The relaxed MoCp(allyl) is taken as the triplet in every method.", "ωB97M-V": 10.29, "PBE0-D3(BJ)": 10.12, "r²SCAN-D4": 10.03, "B2GP-PLYP-D3(BJ)": 10.47}, {"member": "e⁻ + MoCpH → MoH⁺ + Cp + 2 e⁻ (X = H)", "note": "CCSD(T) is unsure, since its triples move it by 0.64 eV for this value. The quintet of MoCpH lies too close to its triplet to be sure of its spin.", "ωB97M-V": 10.61, "PBE0-D3(BJ)": 10.65, "r²SCAN-D4": 10.69, "B2GP-PLYP-D3(BJ)": 10.9, "CCSD(T)": 10.89}, {"member": "e⁻ + MoCpMe → MoMe⁺ + Cp + 2 e⁻ (X = Me)", "note": "CCSD(T) is unsure, since its triples move it by 0.65 eV for this value.", "ωB97M-V": 10.49, "PBE0-D3(BJ)": 10.49, "r²SCAN-D4": 10.52, "B2GP-PLYP-D3(BJ)": 10.79, "CCSD(T)": 10.84}, {"member": "e⁻ + MoCpF → MoF⁺ + Cp + 2 e⁻ (X = F)", "note": "CCSD(T) is unsure, since its triples move it by 0.61 eV for this value.", "ωB97M-V": 11.88, "PBE0-D3(BJ)": 11.96, "r²SCAN-D4": 12.01, "B2GP-PLYP-D3(BJ)": 12.18, "CCSD(T)": 12.18}, {"member": "e⁻ + MoCpCl → MoCl⁺ + Cp + 2 e⁻ (X = Cl)", "ωB97M-V": 11.83, "PBE0-D3(BJ)": 11.87, "r²SCAN-D4": 11.91, "B2GP-PLYP-D3(BJ)": 12.16, "CCSD(T)": 12.18}, {"member": "e⁻ + MoCpBr → MoBr⁺ + Cp + 2 e⁻ (X = Br)", "note": "ωB97M-V is 0.36 eV from CCSD(T) for this value, so the main value is unsure.", "ωB97M-V": 11.73, "PBE0-D3(BJ)": 11.77, "r²SCAN-D4": 11.79, "B2GP-PLYP-D3(BJ)": 12.06, "CCSD(T)": 12.09}, {"member": "e⁻ + MoCp(NH2) → Mo(NH2)⁺ + Cp + 2 e⁻ (X = NH2, amido)", "ωB97M-V": 10.61, "PBE0-D3(BJ)": 10.51, "r²SCAN-D4": 10.36, "B2GP-PLYP-D3(BJ)": 10.86, "CCSD(T)": 10.76}, {"member": "e⁻ + MoCp(OH) → Mo(OH)⁺ + Cp + 2 e⁻ (X = OH, hydroxo)", "note": "CCSD(T) is unsure, since its triples move it by 0.60 eV for this value.", "ωB97M-V": 11.49, "PBE0-D3(BJ)": 11.53, "r²SCAN-D4": 11.54, "B2GP-PLYP-D3(BJ)": 11.82, "CCSD(T)": 11.84}, {"member": "e⁻ + MoCp(OMe) → Mo(OMe)⁺ + Cp + 2 e⁻ (X = OMe, methoxo)", "ωB97M-V": 11.31, "PBE0-D3(BJ)": 11.24, "r²SCAN-D4": 11.05, "B2GP-PLYP-D3(BJ)": 11.51, "CCSD(T)": 11.49}], "agreement": {"margin": 0.05, "all methods": {"on_each_member's_sign": {"agree": 10, "disagree": 0}, "on_each_pair's_order": {"agree": 40, "disagree": 1, "too_close_to_tell": 4}}, "PBE0-D3(BJ) against ωB97M-V": {"on_each_member's_sign": {"agree": 10, "disagree": 0}, "on_each_pair's_order": {"agree": 42, "disagree": 0, "too_close_to_tell": 3}, "mean_difference": -0.018, "mean_absolute_difference_as_percent_of_the_mean_size": 0.6, "mean_absolute_difference_in_changes_between_members_as_percent_of_their_mean_size": 13.1}, "r²SCAN-D4 against ωB97M-V": {"on_each_member's_sign": {"agree": 10, "disagree": 0}, "on_each_pair's_order": {"agree": 41, "disagree": 1, "too_close_to_tell": 3}, "mean_difference": -0.046, "mean_absolute_difference_as_percent_of_the_mean_size": 1.2, "mean_absolute_difference_in_changes_between_members_as_percent_of_their_mean_size": 25.3}, "B2GP-PLYP-D3(BJ) against ωB97M-V": {"on_each_member's_sign": {"agree": 10, "disagree": 0}, "on_each_pair's_order": {"agree": 43, "disagree": 0, "too_close_to_tell": 2}, "mean_difference": 0.266, "mean_absolute_difference_as_percent_of_the_mean_size": 2.4, "mean_absolute_difference_in_changes_between_members_as_percent_of_their_mean_size": 10.9}, "CCSD(T) against ωB97M-V": {"on_each_member's_sign": {"agree": 8, "disagree": 0}, "on_each_pair's_order": {"agree": 24, "disagree": 1, "too_close_to_tell": 3}, "mean_difference": 0.29, "mean_absolute_difference_as_percent_of_the_mean_size": 2.6, "mean_absolute_difference_in_changes_between_members_as_percent_of_their_mean_size": 13.3}}}, {"quantity": "the threshold at 0 K of dissociative attachment, with the electron on what remains, in eV", "methods_and_checks": ["A threshold is the least energy that an electron has to bring for the parts at rest, with no barrier or resonance calculated, and a negative one means that the step gives out energy. Single points in PySCF, in a triple-zeta basis with diffuse functions (quadruple zeta for CCSD(T)), on ωB97X-D3(BJ) structures, with a shared spin–orbit shift and, unless the value is vertical, zero-point energy. A member may never have been made. Each ion has the lowest form that any start reached. Other isomers weren't searched for, and may lie lower. Thresholds of attachment aren't checked against measurements."], "members": [{"member": "e⁻ + MoCp2 → MoCp⁻ + Cp (X = Cp)", "ωB97M-V": 4.49, "PBE0-D3(BJ)": 4.34, "r²SCAN-D4": 4.07, "B2GP-PLYP-D3(BJ)": 4.75}, {"member": "e⁻ + MoCp(allyl) → Mo(allyl)⁻ + Cp (X = allyl, allyl)", "note": "The methods disagree on the spin of MoCp(allyl): the singlet is lower in B2GP-PLYP-D3(BJ), by up to 0.10 eV. The relaxed MoCp(allyl) is taken as the triplet in every method. The triplet of Mo(allyl)⁻ lies too close to its quintet to be sure of its spin.", "ωB97M-V": 3.8, "PBE0-D3(BJ)": 3.44, "r²SCAN-D4": 3.28, "B2GP-PLYP-D3(BJ)": 3.83}, {"member": "e⁻ + MoCpH → MoH⁻ + Cp (X = H)", "note": "The methods disagree on the spin of MoH⁻: the septet is lower in PBE0-D3(BJ) and r²SCAN-D4, by up to 0.05 eV. The relaxed MoH⁻ is taken as the quintet in every method. The quintet of MoCpH lies too close to its triplet to be sure of its spin. Its own record has more doubts.", "ωB97M-V": 2.6, "PBE0-D3(BJ)": 2.59, "r²SCAN-D4": 2.42, "B2GP-PLYP-D3(BJ)": 2.93, "CCSD(T)": 2.67}, {"member": "e⁻ + MoCpMe → MoMe⁻ + Cp (X = Me)", "note": "In the reference determinant of B2GP-PLYP-D3(BJ), MoMe⁻ is a mixture of spins (⟨S²⟩ is 6.60, against 6.00 for a pure quintet), which makes B2GP-PLYP-D3(BJ) less sure.", "ωB97M-V": 2.75, "PBE0-D3(BJ)": 2.79, "r²SCAN-D4": 2.62, "B2GP-PLYP-D3(BJ)": 3.09, "CCSD(T)": 2.85}, {"member": "e⁻ + MoCpF → MoF⁻ + Cp (X = F)", "note": "The methods disagree on the spin of MoF⁻: the septet is lower in r²SCAN-D4, by up to 0.07 eV. The relaxed MoF⁻ is taken as the quintet in every method.", "ωB97M-V": 3.14, "PBE0-D3(BJ)": 3.27, "r²SCAN-D4": 3.13, "B2GP-PLYP-D3(BJ)": 3.49, "CCSD(T)": 3.23}, {"member": "e⁻ + MoCpCl → MoCl⁻ + Cp (X = Cl)", "note": "The quintet of MoCl⁻ lies too close to its septet to be sure of its spin.", "ωB97M-V": 2.71, "PBE0-D3(BJ)": 2.6, "r²SCAN-D4": 2.42, "B2GP-PLYP-D3(BJ)": 3.05, "CCSD(T)": 2.81}, {"member": "e⁻ + MoCpBr → MoBr⁻ + Cp (X = Br)", "ωB97M-V": 2.54, "PBE0-D3(BJ)": 2.42, "r²SCAN-D4": 2.25, "B2GP-PLYP-D3(BJ)": 2.88, "CCSD(T)": 2.63}, {"member": "e⁻ + MoCp(NH2) → Mo(NH2)⁻ + Cp (X = NH2, amido)", "ωB97M-V": 3.25, "PBE0-D3(BJ)": 3.34, "r²SCAN-D4": 3.18, "B2GP-PLYP-D3(BJ)": 3.62, "CCSD(T)": 3.36}, {"member": "e⁻ + MoCp(OH) → Mo(OH)⁻ + Cp (X = OH, hydroxo)", "ωB97M-V": 3.36, "PBE0-D3(BJ)": 3.45, "r²SCAN-D4": 3.29, "B2GP-PLYP-D3(BJ)": 3.72, "CCSD(T)": 3.45}, {"member": "e⁻ + MoCp(OMe) → Mo(OMe)⁻ + Cp (X = OMe, methoxo)", "ωB97M-V": 3.47, "PBE0-D3(BJ)": 3.56, "r²SCAN-D4": 3.4, "B2GP-PLYP-D3(BJ)": 3.85, "CCSD(T)": 3.59}], "agreement": {"margin": 0.05, "all methods": {"on_each_member's_sign": {"agree": 10, "disagree": 0}, "on_each_pair's_order": {"agree": 39, "disagree": 1, "too_close_to_tell": 5}}, "PBE0-D3(BJ) against ωB97M-V": {"on_each_member's_sign": {"agree": 10, "disagree": 0}, "on_each_pair's_order": {"agree": 41, "disagree": 1, "too_close_to_tell": 3}, "mean_difference": -0.031, "mean_absolute_difference_as_percent_of_the_mean_size": 3.7, "mean_absolute_difference_in_changes_between_members_as_percent_of_their_mean_size": 24.6}, "r²SCAN-D4 against ωB97M-V": {"on_each_member's_sign": {"agree": 10, "disagree": 0}, "on_each_pair's_order": {"agree": 40, "disagree": 1, "too_close_to_tell": 4}, "mean_difference": -0.205, "mean_absolute_difference_as_percent_of_the_mean_size": 6.4, "mean_absolute_difference_in_changes_between_members_as_percent_of_their_mean_size": 27.9}, "B2GP-PLYP-D3(BJ) against ωB97M-V": {"on_each_member's_sign": {"agree": 10, "disagree": 0}, "on_each_pair's_order": {"agree": 42, "disagree": 0, "too_close_to_tell": 3}, "mean_difference": 0.31, "mean_absolute_difference_as_percent_of_the_mean_size": 9.7, "mean_absolute_difference_in_changes_between_members_as_percent_of_their_mean_size": 12.9}, "CCSD(T) against ωB97M-V": {"on_each_member's_sign": {"agree": 8, "disagree": 0}, "on_each_pair's_order": {"agree": 26, "disagree": 0, "too_close_to_tell": 2}, "mean_difference": 0.0962, "mean_absolute_difference_as_percent_of_the_mean_size": 3.2, "mean_absolute_difference_in_changes_between_members_as_percent_of_their_mean_size": 4.0}}}]}